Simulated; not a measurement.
{"formula": "MgNi4Zn5", "space_group": "P4/mmm", "property": "orbital make-up of the electronic states", "method": {"name": "r²SCAN, with Löwdin's projections of the states", "program": "our DFT code", "known_error": "In our tests on 61 crystals, our DFT code and VASP agreed within 0.05 eV on a centre and 1 point on a share nine times in ten, but another choice of orbitals often changes a share by 10 to 60% of itself, and typically moves a centre by 0.1 eV, or by 0.3 for an early metal's d and 0.7 for a metal's p."}, "notes": ["Our DFT code projects the states on free atoms' orbitals, made orthogonal by Löwdin's method, and our own script averages over energy, so counts and shares are approximate.", "A shell's centre is the mean energy of the middle 80% of its filled states, over all its element's atoms, and its marks are the means around their 10% and 90% points. Its count includes its share of the bonds, so a formally empty shell has one too.", "In our tests against measurement (in arXiv:1505.05245 and arXiv:2007.11150), r²SCAN put the d states of Zn and Cd 1.6 to 3.2 eV too high.", "Energies are from the Fermi level, and states are counted down to −12 eV, or −17 for Zn 3d. A shell may have gaps between its marks, so its centre is a mean and needn't be a level. Weight in a distant band can pull a mark far out, and the centre too.", "Densities of states are of both spins, and are converged to about 5%, except beside narrow peaks and in dips. Those at the Fermi level are averaged over about 0.1 eV, so beside a steep edge they take in its tail."], "caution": "Some of these results are doubtful; see the notes after them.", "structure": {"cell": {"a": 2.917, "c": 14.788}, "sites": [["Mg", "1a", 0, 0, 0], ["Ni", "2g", 0, 0, 0.2211], ["Ni", "2g", 0, 0, 0.4074], ["Zn", "1d", 0.5, 0.5, 0.5], ["Zn", "2h", 0.5, 0.5, 0.1297], ["Zn", "2h", 0.5, 0.5, 0.3142]], "relaxed_in": "r²SCAN", "starting_structure": "a calculated one from the Alexandria database"}, "values": {"filled_shells": {"Ni 3d": {"electrons_per_atom": 9.1, "centre_eV": -1.78, "lower_mark_eV": -3.3, "upper_mark_eV": -0.9}, "Zn 3d": {"electrons_per_atom": 10.0, "centre_eV": -7.51, "lower_mark_eV": -7.9, "upper_mark_eV": -6.9}}, "states_at_the_fermi_level_per_eV_per_atom": 0.41, "mean_states_per_eV_per_atom_in_ranges_from_the_fermi_level": {"−1.5 to 0 eV": 1.11, "−0.3 to 0 eV": 0.46, "0 to 0.3 eV": 0.4, "0 to 1.5 eV": 0.33}, "shares_at_the_fermi_level_percent": {"Ni 3d": 58, "Zn 3d": 1, "the rest": 41}, "states_at_the_fermi_level_per_eV_per_atom_of_its_element": {"Ni 3d": 0.59, "Zn 3d": 0.009}}, "ground_state": {"method": "r²SCAN", "program": "our DFT code", "energy_above_hull_meV_per_atom": 56, "magnetic_order": "none"}, "notes_on_the_results": {"notes": ["Within 1.5 eV of the Fermi level the density of states, per eV and atom and averaged over about 0.1 eV, is highest (2.90) at −1.15 eV. It stays above half of that from −1.88 to −1.02 eV, which reaches beyond those 1.5 eV. Within 1.5 eV of the Fermi level it is lowest (0.26) at the upper end of that range.", "The rest of the states lies in shells that aren't named, such as most elements' outer s, or in no orbital, as between the atoms. At the Fermi level it is so large that the named shells are a poor description. Most metals' empty p shells aren't projected on, so their neighbours' counts and shares take in part of that weight."]}, "run_times": {"this_property": ["Our DFT code, r²SCAN single point with density of states (10 atoms, 432 k-points, 2,420-point k-mesh for the density of states): 21 s on 16 vCPUs (AMD EPYC)."]}}